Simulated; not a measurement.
{"formula": "Pa4OsRh3", "space_group": "Pmm2", "property": "Bader charges", "method": {"name": "r²SCAN, with Bader's analysis of the density", "program": "our DFT code", "known_error": "In our tests on over 100 crystals, our DFT code's and VASP's mean charges of an element differed by 0.01 e in the median, and by about 0.3 e at most, in perchlorates, where our DFT code's match a calculation with all the electrons."}, "notes": ["Sites are numbered by element in the order of the structure's list, and are given only where an element's atoms differ by 0.05 e or more.", "A Bader charge is not an oxidation state: in a salt it's usually smaller, and in an alloy it also counts how the atoms share the space.", "Our own script averages the atoms' charges, and gives any maximum of the density on a bond between two like atoms of a non-metal or metalloid to those atoms.", "Electrons between the atoms, as in an electride, count as an atom's unless the density has a maximum there.", "The values leave out spin–orbit coupling.", "The remaining notes are on the crystal's structure and ground state.", "Few compounds of Pa have been made, so a missing competing phase is likelier than usual.", "DFT can miss strong correlation in the 5f bands of protactinium, so the real states at the Fermi level may be quite different."], "structure": {"cell": {"a": 3.796, "b": 3.991, "c": 11.191}, "sites": [["Pa", "1a", 0, 0, 0], ["Pa", "1b", 0, 0.5, 0.2756], ["Pa", "1c", 0.5, 0, 0.5062], ["Pa", "1d", 0.5, 0.5, 0.7764], ["Os", "1a", 0, 0, 0.7409], ["Rh", "1b", 0, 0.5, 0.5368], ["Rh", "1c", 0.5, 0, 0.2416], ["Rh", "1d", 0.5, 0.5, 0.0431]], "relaxed_in": "r²SCAN", "starting_structure": "a calculated one from the Alexandria database"}, "values": {"mean_charges_e": {"Pa": 1.45, "Os": -1.58, "Rh": -1.41}, "charges_of_unlike_sites_e": {"Pa1": 1.46, "Pa2": 1.46, "Pa3": 1.47, "Pa4": 1.42}, "mean_basin_volumes_Å3": {"Pa": 20.6, "Os": 23.1, "Rh": 21.4}}, "ground_state": {"method": "r²SCAN", "program": "our DFT code", "energy_above_hull_meV_per_atom": 5, "magnetic_order": "none"}, "run_times": {"this_property": ["Our DFT code, r²SCAN single point with Bader charges (8 atoms, 540 k-points): 2.3 min on 4 vCPUs (Intel Xeon)."]}}